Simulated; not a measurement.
{"formula": "Cs2NbCl4F2", "space_group": "C2/m", "property": "band gap", "method": {"name": "HSE06, without phonons or spin–orbit coupling", "program": "dft", "known_error": "In our one test on a magnet of a 4d or 5d metal HSE06's gap was about 2 eV wider than the measured one, and in 44 magnetic insulators of 3d metals it missed by 0.7 eV on average."}, "notes": ["Whether the gap is direct is judged in the zone of the magnetic cell, which is twice as large as the crystal's primitive cell and folds its bands.", "Excitations within a partly filled d shell can absorb light far below this gap.", "An atomic sphere holds only a third to three quarters of a 4d or 5d ion's spin.", "The remaining notes are on the crystal's structure and ground state.", "r²SCAN+rVV10 can choose the wrong magnetic order, or give one to a crystal that really has none."], "values": {"band_gap_eV": 2.56, "gap_type": "direct", "least_direct_gap_eV": 2.56, "sizes_of_the_largest_moments_within_atomic_spheres_μB": {"Nb": 0.42}}, "structure": {"cell": {"a": 9.601, "b": 10.309, "c": 7.083, "beta": 133.18}, "sites": [["Cs", "4g", 0, 0.2207, 0], ["Nb", "2c", 0, 0, 0.5], ["Cl", "4h", 0, 0.2387, 0.5], ["Cl", "4i", 0.2763, 0, 0.9703], ["F", "4i", 0.1618, 0, 0.4327]], "relaxed_in": "r²SCAN+rVV10", "starting_structure": "a calculated one, made by putting other elements into a structure from the Materials Project or the Crystallography Open Database and relaxing it with the learned potential PET-OMat"}, "ground_state": {"method": "r²SCAN+rVV10", "program": "dft", "energy_above_hull_meV_per_atom": 0, "band_gap_eV": 1.28, "magnetic_order": "antiferromagnetic"}, "run_times": {"this_property": ["HSE06 single point with band energies (18 atoms, 16 k-points, bands at 3 k-points, spin-polarised): 69 s on 16 vCPUs (Intel Xeon)."]}}